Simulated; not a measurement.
{"formula": "ZnFe2Cl8", "space_group": "C2/m", "property": "orbital make-up of the electronic states", "method": {"name": "r²SCAN+U+rVV10 (U = 2.5 eV on Fe), with Löwdin's projections of the states", "program": "our DFT code", "known_error": "In our tests on eleven compounds of Cr to Ni, VASP's U, which acts on other orbitals than our DFT code's, gave the d states 1 to 9 points more of the valence edge, in one made the lowest empty state another band's, and moved the d states' centre up by up to 0.4 eV and the anion's p down by up to 0.6 in the five where those were compared, while another choice of orbitals often changes a share by 10 to 60% of itself."}, "notes": ["Our DFT code projects the states on free atoms' orbitals, made orthogonal by Löwdin's method, and our own script averages over energy, so counts and shares are approximate.", "A shell's centre is the mean energy of the middle 80% of its filled states, over all its element's atoms, and its marks are the means around their 10% and 90% points. Its count includes its share of the bonds, so a formally empty shell has one too.", "In our tests against measurement (in arXiv:1505.05245 and arXiv:2007.11150), r²SCAN put the d states of Zn and Cd 1.6 to 3.2 eV too high.", "Energies are from the valence-band top, and states are counted down to −12 eV, or −17 for Zn 3d and Cl 3p. A shell may have gaps between its marks, so its centre is a mean and needn't be a level. Weight in a distant band can pull a mark far out, and the centre too.", "The U lowers the filled states of the shell that it acts on and raises the empty ones, so these figures depend on its size.", "The shares of the highest filled and the lowest empty state are means over any states that are degenerate with them. Those within 0.3 eV can differ, since a flatter band nearby can outweigh that state.", "The rest of the states lies in shells that aren't named, such as most elements' outer s, or in no orbital, as between the atoms. Most metals' empty p shells aren't projected on, so their neighbours' counts and shares take in part of that weight.", "The remaining notes are on the crystal's structure and ground state.", "In our tests on five chlorides and bromides, the gap in r²SCAN with a U was up to 1.5 eV too narrow.", "r²SCAN+U+rVV10 can choose the wrong magnetic order, or give one to a crystal that really has none."], "caution": "The crystal's structure or ground state is in some doubt; see the notes after the results.", "structure": {"cell": {"a": 12.719, "b": 7.35, "c": 5.948, "beta": 92.54}, "sites": [["Zn", "2a", 0, 0, 0], ["Fe", "4i", 0.1729, 0, 0.6196], ["Cl", "4i", 0.166, 0, 0.2454], ["Cl", "4i", 0.3359, 0, 0.7293], ["Cl", "8j", 0.0813, 0.2297, 0.7662]], "relaxed_in": "r²SCAN+U+rVV10 (U = 2.5 eV on Fe)", "starting_structure": "a calculated one from the Alexandria database"}, "values": {"filled_shells": {"Zn 3d": {"electrons_per_atom": 10.0, "centre_eV": -5.12, "lower_mark_eV": -5.3, "upper_mark_eV": -4.2}, "Fe 3d": {"electrons_per_atom": 5.8, "centre_eV": -5.23, "lower_mark_eV": -6.1, "upper_mark_eV": -1.3}, "Cl 3p": {"electrons_per_atom": 5.5, "centre_eV": -1.54, "lower_mark_eV": -3.7, "upper_mark_eV": -0.3}}, "shares_within_0.3_eV_of_the_valence_band_top_percent": {"Cl 3p": 94, "Fe 3d": 5, "Zn 3d": 1, "the rest": 1}, "shares_within_0.3_eV_of_the_conduction_band_bottom_percent": {"Fe 3d": 79, "Cl 3p": 18, "the rest": 3}, "shares_of_the_highest_filled_state_percent": {"Cl 3p": 94, "Fe 3d": 6}, "shares_of_the_lowest_empty_state_percent": {"Fe 3d": 85, "Cl 3p": 12, "the rest": 3}}, "ground_state": {"method": "r²SCAN+U+rVV10", "program": "our DFT code", "energy_above_hull_meV_per_atom": 72, "magnetic_order": "antiferromagnetic"}, "notes_on_the_results": {"notes": ["The remaining notes are on the crystal's structure and ground state.", "The crystal's relaxation moved far from the starting structure."]}, "run_times": {"this_property": ["Our DFT code, r²SCAN+U+rVV10 single point with density of states (11 atoms, 80 k-points, 810-point k-mesh for the density of states, spin-polarised): 2.3 min on 16 vCPUs (Intel Xeon)."]}}